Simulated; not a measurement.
{"step": "HBr* → Br* + H*", "face": "ScSi(010)", "about": "Part of a network of reactions for the thermal atomic layer deposition of ScSi on itself. The slab was cut from the crystal at rev-vdW-DF2's lattice (a = 3.975, b = 9.870, c = 3.658 Å), and is 7.6 Å thick, with its lowest 50% of atoms held and Sc and Si outermost. In rev-vdW-DF2 it had the lowest surface energy of 26 endings of 9 low-index faces that aren't polar, each in its smallest cell, at chemical potentials midway between those of the film's equilibria with its two neighbouring solids. In rev-vdW-DF2's tests of this slab with Cl, CO and an adatom, a finer k-mesh than the energies' moved an energy of adsorption by up to 0.01 eV (0.6%), a wider cell (where the site was the same) by 0.007 eV (0.3%), and more held layers by 0.02 eV (1.1%), where the percentages are of those energies' mean size. Its low work function can bring the program's warning of density in the vacuum, but 7.5 Å more vacuum moved the energies of HN(CH₃)₂, CH₃ and Br by at most 0.001 eV (0.1% of their binding).", "method": "Plane-wave PAW DFT in our DFT code. rev-vdW-DF2 made the structures and vibrations, from starts that learned potentials proposed, and r²SCAN+rVV10, optB88-vdW and RPBE are single points on those structures. optB88-vdW is close kin to rev-vdW-DF2, so their agreement shows little, and RPBE has no dispersion, so it binds large fragments too weakly. A star marks what is adsorbed. Each fragment is alone in its cell on a clean face, where a film that grows is crowded and rough. Energies are electronic, with no zero-point energy unless they say so. The slab is Sc32Si32, with its lowest 32 atoms held, in a cell of 1.16 nm² by 25 Å, with a dipole correction. Its k-mesh is 2×2 shifted for structures and 3×3 for energies, which are extrapolated from a Gaussian smearing of 0.2 eV. Each energy had a search for lower electronic states. rev-vdW-DF2's also tested for a magnet, and the other methods have spin only where it found one. Wavenumbers are with the slab held still, so by the reduced mass the stretch of a bond to one of its atoms is too low, by up to about half where that atom is much the lighter. Reactants and products are each at their lowest found, and apart, from runs that aren't among those timed here. Free molecules and solids were relaxed in rev-vdW-DF2 too, in cells and meshes of their own, and each method has one cutoff for them and the slab. Atoms count as bonded within 1.22 times the sum of their covalent radii plus 0.1 Å, and hollows of different stacking aren't told apart.", "search": "The learned potential PET-MAD began 18 scans and 40 guesses with the bonds half made, and refined the lowest, which it also tried at 24 other places. Another learned potential climbed from 32 copies of the lowest tops. DFT tried 3 of the lowest paths, and a lower one may exist. Moves between sites and conformers are taken to be faster than the step. One calculator jumped between all these structures, which is the likely cause of any warning on its trajectory's energy.", "known_errors": ["Against 15 barriers of small molecules on Ru, Rh, Ir and NiAl, derived from measurements (three are those of functionals that match molecular beams, one of them RPBE), the mean absolute error was 0.41 eV (46% of the mean size) in rev-vdW-DF2, 0.50 (55%) in r²SCAN+rVV10, 0.35 (39%) in optB88-vdW and 0.16 (18%) in RPBE. On average rev-vdW-DF2 put the 7 from the gas 0.56 eV (77%) too low, the 5 splittings on the surface 0.29 eV (31%) too low and the 3 recombinations 0.28 eV (22%) too high. In rev-vdW-DF2, 29 differences between them of over 0.2 eV (0.87 on average) were 58% off, and 86% had the right sign. So rev-vdW-DF2 missed our pass mark (0.2 eV and 25%, with differences under 50% off and 85% right in sign). RPBE met it. Trends between faces are barely tested. No measured case had a halogen, a precursor or a large ligand, or was on Mo or a silicide.", "A random 162 steps were searched again on PET-MAD alone, about three times as hard and from another seed. In rev-vdW-DF2 its top was over 0.1 eV lower (about 14% of a typical barrier) in 24, and that much higher in 11. Only 10 of the lower ones were converged saddles that lead to the products, and those were at most 0.5 eV lower.", "As a test of the program alone, VASP made r²SCAN+rVV10 single points on the same structures for 1099 steps of smaller fragments without spin. Its barriers differed from our DFT code's by a mean 0.004 eV (0.6% of their mean size), and by at most 0.03."], "outcome": "The top is a saddle that was converged on DFT's forces, with a negative curvature along its mode. DFT relaxations from its two sides gave the structures before and after it. Those could stop at 0.05 eV/Å, so either may be a shelf and no true minimum. The saddle's mode hardly changes the reacting Br–H distance, so it's mainly another motion, such as a turn, a slide or an approach to the slab.", "top_above_the_reactants_eV": {"rev-vdW-DF2": 0.03, "r²SCAN+rVV10": 0.03, "optB88-vdW": 0.03, "RPBE": 0.05, "range": "0.02 eV, of values near zero (0.00 eV without RPBE)"}, "top_above_the_free_molecule_eV": {"rev-vdW-DF2": -0.44, "r²SCAN+rVV10": -0.43, "optB88-vdW": -0.47, "RPBE": 0.0, "range": "0.47 eV, 140% of their mean size (0.04 eV without RPBE)", "signs": "too near zero to tell"}, "reaction_energy_eV": {"rev-vdW-DF2": -2.59, "r²SCAN+rVV10": -2.81, "optB88-vdW": -2.7, "RPBE": -2.63, "range": "0.22 eV, 8% of their mean size (0.22 eV without RPBE)", "signs": "agree"}, "rates": {"about": "By transition-state theory, at kT/h over the highest in free energy of the top and the two sides, with no tunnelling, diffusion or count of equivalent paths. Where two fragments meet, a constant is per site, and is to be multiplied by both coverages. The adsorbate's atoms vibrate harmonically on a rigid slab, with imaginary modes and those under 50 cm⁻¹ raised to that, which understates the entropy of what is loosely bound.", "°C": [200, 300, 400], "forward": {"rev-vdW-DF2_zero_point_change_to_the_top_eV": -0.03, "rev-vdW-DF2_prefactor_over_the_top_at_300_°C_per_s": "2.3e+12", "log10_rate_constant_per_s": {"rev-vdW-DF2": [12.3, 12.3, 12.3], "r²SCAN+rVV10": [12.3, 12.3, 12.3], "optB88-vdW": [12.3, 12.3, 12.3], "RPBE": [12.0, 12.1, 12.2], "range": [0.3, 0.2, 0.1], "range_without_RPBE": [0.0, 0.0, 0.0]}}, "backward": {"rev-vdW-DF2_zero_point_change_to_the_top_eV": -0.02, "rev-vdW-DF2_prefactor_over_the_top_at_300_°C_per_s": "9.0e+12", "log10_rate_constant_per_s": {"rev-vdW-DF2": [-14.8, -9.9, -6.5], "r²SCAN+rVV10": [-17.2, -11.9, -8.2], "optB88-vdW": [-16.0, -10.9, -7.3], "RPBE": [-15.5, -10.5, -7.0], "range": [2.4, 2.0, 1.7], "range_without_RPBE": [2.4, 2.0, 1.7]}}, "from_the_gas": {"about": "Of an ideal gas that is trapped at every collision, and then either leaves or takes this step, on 15 sites a nm².", "collisions_per_site_and_s_at_10_Pa": [9000.0, 8200.0, 7500.0], "log10_chance_per_collision": {"rev-vdW-DF2": [0.0, 0.0, 0.0], "r²SCAN+rVV10": [0.0, 0.0, 0.0], "optB88-vdW": [0.0, 0.0, 0.0], "RPBE": [-2.3, -2.2, -2.1], "range": [2.3, 2.2, 2.1], "range_without_RPBE": [0.0, 0.0, 0.0]}}}, "in_rev-vdW-DF2": {"apart": {"HBr*": "Br to 2 Sc", "Br*": "Br to 2 Sc", "H*": "H to 2 Sc"}, "along_the_path": {"before": {"eV_against_the_top_on_the_structures_mesh": -0.01, "parting_Br1–H2_Å": 1.5, "bonded": "Br to 2 Sc"}, "top": {"eV_against_the_top_on_the_structures_mesh": 0.0, "parting_Br1–H2_Å": 1.5, "bonded": "Br to 2 Sc"}, "after": {"eV_against_the_top_on_the_structures_mesh": -2.19, "parting_Br1–H2_Å": 3.21, "bonded": "Br to 2 Sc; H to 2 Sc"}}, "at_the_top": {"bonds_to_the_slab_Å": {"Br1–Sc(s)": [3.03, 3.04]}, "own_bonds_Å": {"Br1–H2": 1.5}, "bader_charge_e": -0.2, "bader_charges_e": {"Br1": -0.28, "H2": 0.07}, "work_function_eV": {"clean": 2.93, "with_it": 2.93}, "d_band_centre_of_the_bonded_atoms_when_clean_eV": 1.38, "largest_move_of_a_slab_atom_Å": 0.06, "wavenumbers_cm-1": "50i 29 69 212 310 1685", "structure_Å": "Br1 0.00 0.00 2.48; H2 1.05 -0.98 2.91; Sc(s) -1.09 -1.43 0.03; Sc(s) 1.35 1.21 0.03"}}, "notes": ["No barrier was sought between the gas and its adsorbed state."], "run_times": ["a search for a fragment's poses with the learned potential PET-MAD (66 atoms): 164 s on 16 vCPUs (Intel Xeon).", "a search for a step's saddles with the learned potential PET-MAD (66 atoms): 557 s on 16 vCPUs (AMD EPYC).", "rev-vdW-DF2 search for a saddle and its ends in our DFT code, with the learned potential PET-MAD choosing the steps, 2 runs (66 atoms): 403 to 422 s each on 16 vCPUs (AMD EPYC, Intel Xeon).", "rev-vdW-DF2 relaxation of a slab in our DFT code (64 atoms): 66 s on 16 vCPUs (Intel Xeon).", "rev-vdW-DF2 single point on a slab in our DFT code, with a search for lower electronic states, 3 runs (64 to 66 atoms): 26 to 296 s each on 16 vCPUs (AMD EPYC, Intel Xeon).", "r²SCAN+rVV10 single point on a slab in our DFT code, with a search for lower electronic states, 2 runs (64 to 66 atoms): 99 to 387 s each on 16 vCPUs (AMD EPYC, Intel Xeon).", "optB88-vdW single point on a slab in our DFT code, with a search for lower electronic states, 2 runs (64 to 66 atoms): 34 to 43 s each on 16 vCPUs (AMD EPYC).", "RPBE single point on a slab in our DFT code, with a search for lower electronic states, 2 runs (64 to 66 atoms): 30 to 48 s each on 16 vCPUs (AMD EPYC, Intel Xeon).", "searches for saddles and their ends with a learned potential, and not DFT (66 atoms): 40 s on one shared H100.", "rev-vdW-DF2 force constants of an adsorbate by finite differences in our DFT code (66 atoms): 228 s on 16 vCPUs (Intel Xeon)."]}